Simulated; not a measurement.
{"formula": "C15H12Br2N2O3", "space_group": "Cc", "property": "point defect", "of": {"defect": "Br vacancy", "site_is_one_of": [["Br", "4a", 0.0904, 0.2657, 0.5631], ["Br", "4a", 0.1716, 0.4679, 0.027]]}, "method": {"name": "DD-RSH-CAM supercell at one k-point, with the atoms held where r²SCAN+rVV10 left them after a search in PBEsol, and corrected for its size", "program": "VASP 6.6.1, with our DFT code for the band gap and the permittivities, and pydefect 0.10.1 for the correction", "known_error": "Seven anion vacancies' levels were 0.2 eV from measured ones on average."}, "notes": ["Charges from +3 to −1 were calculated, in a supercell of 136 atoms whose images lie 10.4 Å apart. There, at one mean-value k-point, away from Γ, VASP relaxed ten defect structures with PBEsol, and then, with r²SCAN+rVV10, the best at each charge that the defect held. A relaxation stops, often at its first step in the second functional, once it is predicted to gain under 4 meV more in the first or 8 meV in the second, and that gain is counted. One that runs out of steps may have up to 50 meV left. The size correction (after Kumagai and Oba) uses a static permittivity of 3.3 to 4.9 by axis.", "In our tests on nine oxides of Zn, Cd or main-group metals, DD-RSH-CAM's gap was always wider than the measured one, by 0.7 eV on average. So this gap may be too wide, and levels may lie nearer one edge or both than is given.", "The remaining notes are on the crystal's structure and ground state.", "In a crystal of molecules, the gap in r²SCAN+rVV10 was typically 35 to 45% narrower than by G₀W₀ in our tests."], "caution": "Some of these results are doubtful; see the notes after them.", "values": {"host_band_gap_eV": 4.54, "stable_charges": [0, -1], "transition_levels": [{"charges": "0/-1", "above_valence_band_eV": 3.69, "below_conduction_band_eV": 0.86}]}, "structure": {"cell": {"a": 10.434, "b": 12.882, "c": 10.793, "beta": 94.83}, "sites": [["C", "4a", 0, 0.0243, 0], ["C", "4a", 0.0058, 0.1066, 0.0832], ["C", "4a", 0.0199, 0.2746, 0.2472], ["C", "4a", 0.1499, 0.3526, 0.8026], ["C", "4a", 0.159, 0.2643, 0.7308], ["C", "4a", 0.1933, 0.3483, 0.928], ["C", "4a", 0.2112, 0.1715, 0.7798], ["C", "4a", 0.2455, 0.2587, 0.981], ["C", "4a", 0.2547, 0.1694, 0.9079], ["C", "4a", 0.3034, 0.0744, 0.9658], ["C", "4a", 0.3543, 0.1817, 0.3686], ["C", "4a", 0.3984, 0.3662, 0.3418], ["C", "4a", 0.4019, 0.2815, 0.4232], ["C", "4a", 0.4452, 0.4626, 0.3792], ["C", "4a", 0.4552, 0.297, 0.5466], ["H", "4a", 0.0137, 0.3508, 0.2901], ["H", "4a", 0.0397, 0.0499, 0.531], ["H", "4a", 0.0529, 0.0959, 0.1754], ["H", "4a", 0.1205, 0.2526, 0.2431], ["H", "4a", 0.1064, 0.4226, 0.7625], ["H", "4a", 0.2531, 0.0299, 0.7626], ["H", "4a", 0.2774, 0.2542, 0.079], ["H", "4a", 0.3309, 0.0746, 0.0657], ["H", "4a", 0.3582, 0.3538, 0.2472], ["H", "4a", 0.3728, 0.1059, 0.5396], ["H", "4a", 0.4383, 0.4732, 0.8143], ["H", "4a", 0.4701, 0.2827, 0.8007], ["O", "4a", 0.2174, 0.0884, 0.7067], ["O", "4a", 0.3208, 0.1724, 0.2569], ["O", "4a", 0.4569, 0.2148, 0.6253], ["N", "4a", 0.3088, 0.0072, 0.397], ["N", "4a", 0.349, 0.0981, 0.4467], ["Br", "4a", 0.0904, 0.2657, 0.5631], ["Br", "4a", 0.1716, 0.4679, 0.027]], "relaxed_in": "r²SCAN+rVV10", "starting_structure": "a measured one from the Crystallography Open Database"}, "ground_state": {"method": "r²SCAN+rVV10", "program": "our DFT code", "energy_above_hull_meV_per_atom": 325, "magnetic_order": "none"}, "notes_on_the_results": {"notes": ["VASP then ran DD-RSH-CAM on three of the defect's structures and on the perfect cell, with the atoms held. Those are the states that were stable in r²SCAN or might become so, and the hybrid hasn't tested any other charge. The valence-band top is the perfect cell's highest level, moved by r²SCAN's step from its k-point to the true top, and the gap of 4.5 eV is DD-RSH-CAM's by our DFT code. DD-RSH-CAM's share of exact exchange falls from 100% at short range to 30% at long range, which is the inverse of the crystal's electronic permittivity, and is half way between at 0.4 Å.", "As the Fermi level rises through the gap, the defect's charge goes from 0 to −1. (0/−1) lies 3.69 eV above the valence-band top and 0.86 eV below the conduction-band bottom. No positive state was found to be stable in the gap.", "Counting from the valence-band top, the study from r²SCAN+rVV10's energies, in HSE06's gap of 3.2 eV, has (0/−1) at 2.71 eV. That puts (0/−1) 0.47 eV below HSE06's conduction-band bottom.", "At a charge of 0, with one unpaired electron and 68% of the atoms' spin on one C, its nearest C (at first 1.89 Å away) moves by under 0.05 Å on average. At a charge of −1, its nearest C (at first 1.89 Å away) moves about 0.25 Å inwards.", "It didn't settle on every site, so a lower one may have been missed.", "The remaining notes are on the crystal's structure and ground state.", "Its volume ends 6% smaller than in the measured structure from which it began. The calculation leaves out thermal and zero-point expansion."]}, "run_times": {"this_property": ["Our DFT code, r²SCAN DFPT permittivity and Born charges with their ground state (68 atoms, 30 k-points, further k-points of its own for the field's response): 1.9 min on 16 vCPUs (Intel Xeon).", "Our DFT code, RPA@r²SCAN dielectric matrix at one q-point with its ground state (68 atoms, 1 k-point, 3,015 empty bands, 100 eV screening cutoff): 2.8 min on 16 vCPUs (Intel Xeon).", "Our DFT code, DD-RSH-CAM single point (68 atoms, 18 k-points): 4.9 min on 32 vCPUs (Intel Xeon).", "Our DFT code, DD-RSH-CAM's screened stand-in single point with band energies (68 atoms, 18 k-points, bands at 1 k-point): 4.9 min on 32 vCPUs (Intel Xeon).", "Our DFT code, r²SCAN single point, 2 runs (68 atoms): 25 s (18 k-points) and 53 s (63 k-points) on 16 vCPUs (Intel Xeon).", "Our DFT code, r²SCAN single point with band energies, 3 runs (68 atoms): from 22 s (18 k-points, bands at 12 k-points) to 48 s (18 k-points, bands at 52 k-points) on 16 vCPUs (Intel Xeon), summing to 98 s.", "Our DFT code, HSE06 single point with band energies (68 atoms, 18 k-points, bands at 1 k-point): 4.3 min on 32 vCPUs (Intel Xeon).", "Our DFT code, r²SCAN DFPT Γ-point phonons, permittivity and Born charges with their ground state (68 atoms, 30 k-points, further k-points of its own for the field's response): 17 min on 16 vCPUs (Intel Xeon).", "pydefect, finite-size charge corrections, 10 runs: 2 to 5 s each on 4 vCPUs, summing to 28 s.", "Its runs, timed or not, include those on the perfect crystal, and the semilocal search for the defect's structures."]}}